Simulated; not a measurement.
{"property": "binding of a point defect to a dislocation", "host": "GaP", "host_structure": "zinc-blende", "dislocation": "Lomer edge dislocation", "burgers_vector": "1/2⟨110⟩, 3.86 Å long", "line": "⟨110⟩", "glide_plane": "{001}", "core": "P core", "form": "5/7 ring (rings as seen along the line)", "defect": "Sb in place of P", "series": ["Substitutes for P, and its vacancy, at the Lomer edge dislocation (P core) in GaP, by defect", "Sb in place of P at the dislocations of GaP, by dislocation"], "definition": "The defect's energy in the perfect crystal less that at its best place found at the core, each over the same cell without it, so that a positive value means attraction. The defect is defined by the atoms added and removed, and may take any shape. The main value has the Fermi level at the middle of each method's own gap, and on each side the charge that HSE06 makes stable there, among those found. The cores' own bands keep their filling.", "cell": "A periodic cell of 560 atoms, 15.4 Å long along the line, has two straight dislocations of opposite sign. Each lies 19 Å from the nearest other, and the cell was strained to cancel its mean stress, except along the line. The two cores are chemically unlike, and can carry opposite charges, which shifts each one's electrostatic potential. One dislocation takes the defect.", "method": "Plane-wave PAW DFT in our DFT code, at 0 K, with no vibrations or spin–orbit coupling. Every run has a cutoff of 330 eV (the middle of its fade, and below the program's default for many elements) and Gaussian smearing of 0.01 eV. r²SCAN relaxed the structures, at its own lattice. The values in HSE06 and a dielectric-dependent r²SCAN hybrid (10.7% exact exchange, which is 1/ε∞ in r²SCAN) are single points on those. Each supercell's energy follows our DFT code's search for lower electronic states, magnetic ones included. The reference is a perfect supercell of 576 atoms with the same length along the line. Forces are under 0.02 eV/Å, at the k-point (¼, ¼, ¼). Charged cells have Kumagai and Oba's correction, with r²SCAN's static permittivity (a mean of 11.4), and the two cells are aligned by the potential at the atoms farthest from the cores. A charge counts only where our own test finds its carriers bound to the defect, and not spread through the cell or along a core. A carrier that only a hybrid's own relaxation would trap is missed.", "search": "At the core the learned potential PET-MAD made 57 relaxations, from unlike sites and from random leaps. At each charge of the main search another learned potential relaxed 37 starts. DFT relaxed 15 structures: the lowest of those and some sites picked for their strain or bonding, and at other charges its own lowest and some with a bond opened. The perfect crystal was searched likewise, with 3 in DFT.", "known_errors": "This kind of calculation missed its small check against measurements. In Si, r²SCAN binds neutral O 44% and neutral B 90% more strongly than measured, and neutral Au 53% more weakly, though measurements average over sites. A weaker check of sites, mostly against images of nitride alloys, passed with 9 of 10: in eight cases in GaN, AlN and diamond (four from one experiment) r²SCAN puts the solute on the observed side of the core, as its size alone would, and in GaN it picks the dislocation that gathers more Al, but not the one that gathers more Mg. Binding energies in other hosts, and the charge levels, are unchecked. In 15 repeats, a cell with 1.8 times the atoms changed r²SCAN's binding by 0.025 eV (3%) on average, and by up to 0.08 eV (20%) for a charged dopant in GaAs. In 5, a longer line changed it by 0.016 eV (1%) on average. In 29 random cases, two searches from different seeds, one twice as wide and neither with exchanges of atoms, gave main values within 0.05 eV in 25. For a vacancy and an interstitial in SiC they differed by 0.6 and 0.7 eV (19 and 66%). In 6 cases the energy at some charge differed by over 0.1 eV, so the other charges and the levels are less sure. On 67 bindings in 14 semiconductors, r²SCAN in VASP differed by 0.024 eV (2%) on average, and at most by 0.18 eV (43%), for Cu in InP. That leaves out five in which VASP ended in another spin state, and those in which it gave no value. In 58 tests of r²SCAN, PBEsol and RPBE on small cells, these settings gave forces within 0.5% of those at 600 eV with the default cores.", "doubts": ["Some of these results are doubtful; see the notes after them."], "charge": {"at_the_core": 0, "in_the_perfect_crystal": 0}, "binding_energy_eV": {"r²SCAN": 0.65, "HSE06": 0.64, "dielectric-dependent r²SCAN hybrid": 0.66}, "by_charge": {"+2": {"r²SCAN at the core": "leaves holes in a band", "r²SCAN in the perfect crystal": "leaves holes in a band"}, "0": {"r²SCAN at the core": "4 Ga at 2.60–2.65 Å, 0.0 μB", "r²SCAN in the perfect crystal": "4 Ga at 2.55–2.56 Å, 0.0 μB", "binding_eV": {"r²SCAN": 0.65, "HSE06": 0.64}}, "−1": {"r²SCAN at the core": "4 Ga at 2.61–2.65 Å, 1.0 μB, but not stable while the clean core is neutral, so the core itself may hold these carriers", "r²SCAN in the perfect crystal": "not calculated"}, "−2": {"r²SCAN at the core": "4 Ga at 2.63–2.65 Å, 0.0 μB, but not stable while the clean core is neutral, so the core itself may hold these carriers", "r²SCAN in the perfect crystal": "leaves electrons in a band"}}, "charge_levels": {"about": "Transitions between the charges that count, in eV above the perfect crystal's valence edge, so with no shallow, hydrogen-like ones. HSE06 has only the charges that r²SCAN makes stable, or nearly so, in or near its gap, at the core or in the crystal. The core's are given only within the window in which the clean core stays neutral, as judged by the clean array's bands and by opening a bond to trap two carriers.", "r²SCAN": {"crystal's_gap": 1.85, "in_the_perfect_crystal": "none found", "window": [0.34, 1.14], "at_the_core": "none found", "binding_eV_with_the_Fermi_level_at_the_window's_ends": [0.65, 0.65]}, "HSE06": {"crystal's_gap": 2.23, "in_the_perfect_crystal": "none found", "window": [0.37, 1.59], "at_the_core": "none found", "binding_eV_with_the_Fermi_level_at_the_window's_ends": [0.64, 0.64]}}, "by_place": {"about": "r²SCAN's binding at each unlike place that it relaxed, with the charge 0 there and in the perfect crystal. ", "columns": ["x from the core's middle (Å)", "y", "the clean site's volume (% over the crystal's)", "nearest atoms", "binding (eV)"], "rows": [[0.0, -4.9, 8.7, "4 Ga at 2.60–2.65 Å", 0.65], [2.1, -2.2, 11.5, "4 Ga at 2.59–2.71 Å", 0.62], [-4.6, 0.5, 3.4, "4 Ga at 2.55–2.69 Å", 0.37], [-1.2, 1.0, 0.9, "1 P + 3 Ga at 2.50–2.57 Å", 0.14], [-9.6, -7.9, -0.1, "4 Ga at 2.54–2.57 Å", -0.01, "between the dislocations"], [0.0, 3.9, -10.9, "4 Ga at 2.48–2.49 Å", -1.03]]}, "structures_in_r²SCAN": {"about": "Of the main states. Atoms are given in Å from the guest, with z along the line, and at the core y normal to {001}. The crystal's nearest neighbours are 2.36 Å apart. A Löwdin charge depends on its basis, and suits only a comparison of the two places.", "clean_core": {"period_ang": 3.86, "in_7.71_ang_of_line": {"rings_of_3_4_5_or_7_atoms": {"5": 4, "7": 4}, "atoms_without_their_four_usual_neighbours": {"P bonded to 3 Ga and 1 P": 4}}, "shortest_and_longest_bonds_ang": {"Ga–P": [2.26, 2.55], "P–P": [2.24, 2.24]}, "least_and_greatest_bond_angle_deg": [94, 128]}, "at_the_core": {"ang_from_the_core's_middle": 4.9, "side": "away from the extra half-plane (stretched)", "clean_site's_Voronoi_volume_percent_over_the_crystal's": 8.7, "clean_site's_neighbours": {"Ga": 4}, "nearest_atoms": "4 Ga at 2.60–2.65 Å", "ang_off_its_site": 0.0, "host_atoms_that_moved_over_0.3_bonds": 0, "Lowdin_charge_e": 0.21, "moment_added_to_the_cell_muB": 0.0, "atoms": ["Sb 0.00 0.00 0.00", "Ga 0.00 1.57 -2.07", "Ga 0.00 1.57 2.07", "Ga -2.12 -1.58 0.00", "Ga 2.12 -1.58 0.00", "P 0.00 0.02 -3.89", "P 0.00 0.02 3.89", "P 1.96 -2.95 1.95", "P -1.96 -2.95 1.95", "P -1.96 -2.95 -1.95", "P 1.96 -2.95 -1.95", "P 4.05 -0.12 0.00", "P -4.05 -0.12 0.00", "P -2.22 2.77 1.96", "P -2.22 2.77 -1.96", "P 2.22 2.77 1.96", "P 2.22 2.77 -1.96"]}, "in_the_perfect_crystal": {"nearest_atoms": "4 Ga at 2.55–2.56 Å", "ang_off_its_site": 0.0, "host_atoms_that_moved_over_0.3_bonds": 0, "Lowdin_charge_e": 0.22, "moment_added_to_the_cell_muB": 0.0, "relaxation_volume_from_the_cell's_pressure_ang3": 14.6, "atoms": ["Sb 0.00 0.00 0.00", "Ga -1.21 0.85 2.08", "Ga -1.21 0.85 -2.08", "Ga 0.00 -2.56 0.00", "Ga 2.41 0.85 0.00", "P 0.00 0.00 3.90", "P 0.00 0.00 -3.90", "P 3.39 0.00 1.95", "P 1.13 -3.20 1.95", "P 3.39 0.00 -1.95", "P 1.13 -3.20 -1.95", "P 2.26 3.19 0.00", "P -2.26 -3.20 0.00", "P -1.13 3.20 1.96", "P -1.13 3.20 -1.96", "P -3.39 0.00 1.96", "P -3.39 0.00 -1.96"]}}, "notes_on_the_results": {"doubts": ["So whatever happens over about 5 Å from a core may owe more to the cell than to a lone dislocation."]}, "run_times": ["r²SCAN relaxation of the host alone in the dipole's cell, with a search for lower electronic states, in our DFT code (560 atoms): 37 s on one H200.", "a search of a defect's sites and shapes, with the learned potential PET-MAD, 2 runs (560 to 576 atoms): 164 to 267 s each on 16 vCPUs (AMD EPYC, Intel Xeon).", "r²SCAN relaxation of the defect in the dipole's cell, with a search for lower electronic states, in our DFT code, 15 runs (560 atoms): 40 to 92 s each on one H100.", "relaxations with a learned potential, and not DFT, 7 runs (560 to 576 atoms): 4 to 6 s each on one shared H100.", "HSE06 single point of the defect in the dipole's cell, with a search for lower electronic states, in our DFT code, 3 runs (560 atoms): 82 to 110 s each on one H100.", "HSE06 single point of the host alone in the dipole's cell, with a search for lower electronic states, in our DFT code (560 atoms): 84 s on one H200.", "r²SCAN relaxation of carriers that the clean core traps, in the dipole's cell, with a search for lower electronic states, in our DFT code, 2 runs (560 atoms): 68 to 69 s each on one H200.", "dielectric-dependent r²SCAN hybrid single point of the defect in the dipole's cell, with a search for lower electronic states, in our DFT code (560 atoms): 109 s on one H100.", "dielectric-dependent r²SCAN hybrid single point of the host alone in the dipole's cell, with a search for lower electronic states, in our DFT code (560 atoms): 104 s on one H200.", "r²SCAN relaxation of the host alone in the perfect supercell, with a search for lower electronic states, in our DFT code (576 atoms): 35 s on one H200.", "r²SCAN relaxation of the defect in the perfect supercell, with a search for lower electronic states, in our DFT code, 3 runs (576 atoms): 42 to 52 s each on one H100.", "HSE06 single point of the defect in the perfect supercell, with a search for lower electronic states, in our DFT code (576 atoms): 90 s on one H100.", "HSE06 single point of the host alone in the perfect supercell, with a search for lower electronic states, in our DFT code (576 atoms): 79 s on one H200.", "dielectric-dependent r²SCAN hybrid single point of the defect in the perfect supercell, with a search for lower electronic states, in our DFT code (576 atoms): 122 s on one H100.", "dielectric-dependent r²SCAN hybrid single point of the host alone in the perfect supercell, with a search for lower electronic states, in our DFT code (576 atoms): 112 s on one H200."]}